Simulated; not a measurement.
{"formula": "ScGeSbO6", "space_group": "P4_2nm", "property": "Pockels effect", "method": {"name": "r²SCAN perturbation theory for χ⁽²⁾, the Raman tensors, the Born charges and the vibrations at Γ, in a clamped cell at 0 K and at low optical frequency", "program": "The DFT code, with our own scripts for combining those by Veithen, Gonze and Ghosez's formula", "known_error": "In our tests on ten bulk crystals with gaps over 1.5 eV in r²SCAN, a main entry was typically 16% from the measured one and 0.6 to 1.3 times it, but three or four times off against films of AlN and GaN, and other entries were rougher."}, "notes": ["r is in Voigt's notation, with x, y and z along a, b and c. Symmetry gives the entries that aren't listed, and all change sign in the inverted crystal.", "Each largest value is over all polarisations of the light and directions of the field. The field's sense, which isn't given, is the one that makes r positive, and its parts' signs follow that.", "A field E changes the refractive index n by −n³rE/2.", "The values leave out spin–orbit coupling.", "The remaining notes are on the crystal's structure and ground state.", "The gap in r²SCAN is typically 20 to 30% too narrow, by our tests."], "structure": {"cell": {"a": 4.631, "c": 9.16}, "sites": [["Sc", "2a", 0, 0, 0], ["Ge", "2a", 0, 0, 0.332], ["Sb", "2a", 0, 0, 0.6668], ["O", "4c", 0.184, 0.184, 0.4934], ["O", "4c", 0.1955, 0.1955, 0.1784], ["O", "4c", 0.2069, 0.2069, 0.8257]], "relaxed_in": "r²SCAN", "starting_structure": "a calculated one from the Alexandria database"}, "values": {"largest_r_pm_per_V": 0.2, "largest_n3r_pm_per_V": 1.94, "largest_n3r_over_the_permittivity_along_the_field_pm_per_V": 0.16, "of_the_largest_r": {"light_polarised": "along c", "field": "along c", "electrons_part_pm_per_V": 0.13, "ions_part_pm_per_V": 0.07, "clamped_permittivity_along_the_field": 12.4, "vibrations_that_give_most": [{"frequency_cm-1": 442, "part_pm_per_V": 0.18, "kinetic_energy": "71% on O and 13% on Sb"}, {"frequency_cm-1": 335, "part_pm_per_V": -0.06, "kinetic_energy": "47% on Ge and 46% on Sb"}]}, "r_pm_per_V": {"r33": 0.2, "r13": -0.18, "r51": -0.06}, "electrons_parts_pm_per_V": {"r33": 0.13, "r13": -0.14, "r51": -0.13}, "ions_parts_pm_per_V": {"r33": 0.07, "r13": -0.04, "r51": 0.07}, "refractive_indices_for_light_polarised": {"across c": 2.013, "along c": 2.121}}, "ground_state": {"method": "r²SCAN", "program": "dft", "energy_above_hull_meV_per_atom": 48, "magnetic_order": "none"}, "notes_on_the_results": {"notes": ["The electrons' response keeps r²SCAN's own gap, which is about 2.7 eV on its k-mesh, though a mesh can miss the band edges. The cell is clamped, as above its acoustic resonances, so the part that a piezoelectric strain adds is left out.", "The product n³r is largest for about the same light and field as r.", "The ratio of n³r to the clamped permittivity along the field is largest for about the same light and field as r.", "The remaining notes are on the crystal's structure and ground state.", "The crystal lies 48 meV per atom above another structure of this formula, one from our own calculations in space group P321."]}, "run_times": {"this_property": ["r²SCAN DFPT Raman tensors and χ⁽²⁾ with their ground state (18 atoms, 75 k-points, further k-points of its own for the field's response): 99 s on 16 vCPUs (Intel Xeon).", "r²SCAN DFPT Γ-point phonons, permittivity and Born charges with their ground state (18 atoms, 64 k-points, further k-points of its own for the field's response): 41 s on 16 vCPUs (AMD EPYC).", "Together these used 37 vCPU-minutes."]}}